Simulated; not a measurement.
{"formula": "Ti6CN", "space_group": "C2/m", "property": "Bader charges", "method": {"name": "r²SCAN, with Bader's analysis of the density", "program": "our DFT code", "known_error": "In our tests on over 100 crystals, our DFT code's and VASP's mean charges of an element differed by 0.01 e in the median, and by about 0.3 e at most, in perchlorates, where our DFT code's match a calculation with all the electrons."}, "notes": ["Sites are numbered by element in the order of the structure's list, and are given only where an element's atoms differ by 0.05 e or more.", "A Bader charge is not an oxidation state: in a salt it's usually smaller, and in an alloy it also counts how the atoms share the space.", "Our own script averages the atoms' charges, and gives any maximum of the density on a bond between two like atoms of a non-metal or metalloid to those atoms.", "Electrons between the atoms, as in an electride, count as an atom's unless the density has a maximum there."], "values": {"mean_charges_e": {"Ti": 0.76, "C": -2.49, "N": -2.09}, "charges_of_unlike_sites_e": {"Ti1": 0.53, "Ti2": 0.88}, "mean_basin_volumes_Å3": {"Ti": 14.5, "C": 14.7, "N": 12.0}}, "structure": {"cell": {"a": 5.139, "b": 9.005, "c": 5.132, "beta": 106.57}, "sites": [["Ti", "4i", 0.251, 0, 0.7476], ["Ti", "8j", 0.2461, 0.3431, 0.7492], ["C", "2a", 0, 0, 0], ["N", "2d", 0, 0.5, 0.5]], "relaxed_in": "r²SCAN", "starting_structure": "a calculated one from the Alexandria database"}, "ground_state": {"method": "r²SCAN", "program": "our DFT code", "energy_above_hull_meV_per_atom": 60, "magnetic_order": "none"}, "run_times": {"this_property": ["Our DFT code, r²SCAN single point with Bader charges (8 atoms, 840 k-points): 16 s on 16 vCPUs (AMD EPYC)."]}}